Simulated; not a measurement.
{"formula": "Ca2RuO4", "space_group": "Cmce", "property": "magnetic ordering temperature, exchange couplings and magnons", "method": {"name": "r²SCAN linear response, with a classical Monte Carlo", "program": "The DFT code and UppASD 6.0.2"}, "notes": ["These values belong to the calculated collinear order, which may well not be the real one, and another order would have others.", "The spins are turned slightly, with all the electrons free to relax, and the energy is mapped on E = −Σ J e·e over pairs of unit vectors, so a positive J favours parallel spins.", "The Curie–Weiss temperature is much rougher than an ordering temperature, and can have the wrong sign where couplings compete.", "A coupling's neighbours are the number of such pairs that an atom of its first site has, on average.", "An element's sites are numbered as they come in the structure.", "The remaining notes are on the crystal's structure and ground state.", "A real form can lie above another if it is made at high pressure or temperature. DFT can also misrank two forms, as r²SCAN puts rutile above anatase, and hcp Co above bcc.", "Without a U, r²SCAN can turn an insulating oxide or halide with moments into a metal.", "r²SCAN can give a metal moments that are too large, or that the real one lacks, and can choose the wrong order."], "caution": "Some of these results are doubtful; see the notes after them.", "structure": {"cell": {"a": 12.458, "b": 5.284, "c": 5.285}, "sites": [["Ca", "8d", 0.3471, 0, 0], ["Ru", "4a", 0, 0, 0], ["O", "8d", 0.1653, 0, 0], ["O", "8f", 0, 0.1836, 0.3162]], "relaxed_in": "r²SCAN", "starting_structure": "a calculated one from the Materials Project"}, "values": {"curie_temperature_K": 198, "mean_field_temperature_K": 607, "curie_weiss_temperature_K": 607, "model_keeps_the_order": true, "magnon_bandwidth_meV": 419, "mean_spins_with_what_they_induce_μB": {"Ru": 2.0}, "chief_couplings": [{"pair": "Ru–Ru", "distance_Å": 3.74, "neighbours": 4, "J_meV": 50.7}, {"pair": "Ru–Ru", "distance_Å": 5.28, "neighbours": 4, "J_meV": -0.9}, {"pair": "Ru–Ru", "distance_Å": 6.77, "neighbours": 4, "J_meV": 0.3}, {"pair": "Ru–Ru", "distance_Å": 6.77, "neighbours": 4, "J_meV": 0.05}, {"pair": "Ru–Ru", "distance_Å": 7.47, "neighbours": 4, "J_meV": -13.0}]}, "ground_state": {"method": "r²SCAN", "program": "dft", "energy_above_hull_meV_per_atom": 29, "magnetic_order": "ferromagnetic", "kind_of_order_is_decided_in_this_method": false}, "notes_on_the_results": {"notes": ["An oxide or a halide without a gap is often a false metal, whose couplings can be far from the real crystal's.", "In this calculation it is a metal. The moment on O2 (0.23 μB) counts as induced, and not as a spin. Induced moments are by Hirshfeld's partitioning.", "All of one atom's couplings add up to: Ru +157 meV. The model fades them out between 12 and 24 Å, and each sum is of the faded ones, though the chief couplings are given whole.", "In the model this order is stable against every small turn, so no spiral, canting or other order lies lower.", "The magnons are from linear spin-wave theory without anisotropy, and the stiffness D of ħω = Dq² is 90 meV Å², the geometric mean of three principal values that run from 25 to 170. That is an exchange stiffness A of 0.83 pJ/m. But the long waves depend too much on distant couplings for that to be given as a value. The higher magnons would be broadened by the electrons' spin flips.", "The response is on a k-mesh of 576 points, with a smearing of 0.1 eV.", "A metal's distant couplings converge slowly. In our test on 142 metals of up to 16 atoms, by the force theorem, a k-mesh 1.5 times as fine, with the couplings faded out by 36 Å, changed the mean-field temperature by a median 1%. It changed those stiffnesses and magnon speeds that we would give as values by a median 3%, and one in ten by over 14%, and it reversed the order's stability against small turns in 9 of the metals.", "The remaining notes are on the crystal's structure and ground state.", "Another structure of this formula, a measured one (COD 1526044) in space group Pbca, lies 9 meV per atom below the crystal.", "The magnetic order is undecided, since the lowest states are too close to rank with confidence.", "The ground state leaves out spin–orbit coupling, which is strong on Ru, and can change or remove the moments, and with them the order and any gap."]}, "run_times": {"this_property": ["r²SCAN single point (14 atoms, 96 k-points, spin-polarised, light settings): 12 s on 4 vCPUs (AMD EPYC).", "r²SCAN single point with exchange couplings (14 atoms, 576 k-points, spin-polarised): 13 min on 8 vCPUs (Intel Xeon).", "UppASD, classical Heisenberg Monte Carlo temperature scan with the model's ground state and spin waves (2 spins and 674 couplings per cell, supercells of some thousands of spins): 3.7 min on 2 vCPUs (AMD EPYC).", "Together these used 1.9 vCPU-hours."]}}